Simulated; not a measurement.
{"material": "BaGe on 4H-SiC(000-1)", "family": "contacts to silicon carbide", "design": {"semiconductor": "4H-SiC", "face": "(000-1)", "contact": "BaGe"}, "name": "BaGe on 4H-SiC(000-1)", "semiconductor": "4H-SiC", "semiconductor_face": "(000-1)", "contact": "BaGe", "contact_structure": "relaxed from COD 2311050", "contact_space_group": "Cmcm", "spin": "none, so any magnetic order is left out", "terminating_element": null, "segregated_element": null, "method": "Periodic cells of alternating semiconductor and contact, each with two interfaces and its own orientation of the contact, which takes the strain. The learned potential PET-MAD chose each cell's endings and arrangement. Our DFT code then relaxed all but the semiconductor's middle in r²SCAN (PAW, 480 eV). A barrier joins r²SCAN's Fermi level to the bulk's HSE06 band edges through the electrostatic potential in that middle, with spin–orbit coupling in the valence edge. It is the named face's, and the interface energy is the mean of that face's and the opposite one's. The interface energy is against the bulk semiconductor and the strained contact, whose strain energy is the learned potential's, at the chemical potentials given, which are in the middle of any range that is left free, and against the pure element for any added atoms. That with no reservoir has each cell at the potentials that favour it least, of those that the two crystals allow. A relaxation has settled once its forces are under 0.12 eV/Å and the next step promises under 0.03 eV, or once they are under 0.35 eV/Å and two steps have gained under 0.03 eV.", "check_against_measurements": {"summary": "This method failed its comparison with measurements on such contacts. Against 8 published barriers of cleanly laid or reacted contacts on bare 6H-SiC, it was 0.39 eV off (root mean square), and 0.18 eV too high on average. Seven more, on oxygen-covered 3C-SiC, were 0.71 eV too low. Over all 15, the difference between two contacts was 0.51 eV off, which is worse than the 0.41 eV of predicting none, and had the right sign in only 12 of 23 pairs that differ by 0.2 eV or more. Most compounds, and interface energies, are unchecked. The calculated gaps are 0.11 to 0.14 eV under the measured ones in Hara's thesis (Kyoto University). So these values are this method's, and aren't known to be a real contact's.", "properties": {}}, "notes": ["with one cell, the barrier is that of the arrangement found, and another search could give a different one", "on this polar face the barrier is rough, as the potential's slope in the semiconductor's middle is followed in a straight line to the face", "every interface is clean and at 0 K; the search lets the outer 3 to 4 Å of each crystal mix, which for a reactive metal can take up most or all of the contact, as that may be only 11 Å thick", "the search is short and can miss the lowest arrangement, and the barriers have no image lowering or band bending", "the k-mesh is shifted to leave out the zone's centre, so states at a band's very edge aren't sampled; a negative barrier means that the Fermi level lies in the band, and its size is rough", "VASP supplied the band edges' small steps from the k-mesh to the true extrema, and the spin–orbit shift", "the search could add or remove outer atoms, so the element that meets the contact needn't be the one that usually ends this face"], "electron_barrier_eV": 1.64, "hole_barrier_eV": 1.5, "hse06_band_gap_eV": 3.14, "interface_energy_J_per_m2": 1.52, "interface_energy_with_no_reservoir_J_per_m2": 1.94, "values_are": "means over the cells", "cells_without_a_result": 0, "barrier_standard_error_eV": 0.27, "barrier_standard_error_is": "from the 0.27 eV by which such a contact's cells usually scatter", "chemical_potentials_against_the_elements_eV": {"Si": -0.36, "C": -0.36, "Ba": -0.72, "Ge": -0.72}, "cells": [{"contact_face": "(021)", "contact_strains_percent": [4.9, 3.7], "area_angstrom2": 41.0, "formula": "C45Ba8Ge6Si47", "electron_barrier_eV": 1.64, "hole_barrier_eV": 1.5, "interface_energy_J_per_m2": 1.52, "rough_electron_barrier_at_the_opposite_face_eV": 1.31, "k_mesh": [6, 4, 1], "largest_force_eV_per_angstrom": 0.053, "relaxation_settled": true, "thickest_mixed_layer_angstrom": 0.0, "contact_atoms": 14, "contact_atoms_over_3.6_angstrom_from_the_semiconductors": 8, "structure_from_the_learned_potential": {"lattice_angstrom": [[4.614, 2.664, 0.0], [-6.152, 5.327, 0.0], [0.901, 2.192, 36.382]], "species": ["Ge", "Ba", "Ba", "Si", "Si", "Si", "Si", "Si", "Si", "C", "C", "C", "C", "C", "Si", "Si", "Si", "Si", "Si", "C", "C", "C", "C", "C", "Si", "Si", "Si", "Si", "Si", "C", "C", "C", "C", "C", "Si", "Si", "Si", "Si", "Si", "C", "C", "C", "C", "C", "Si", "Si", "Si", "Si", "Si", "C", "C", "C", "C", "C", "Si", "Si", "Si", "Si", "Si", "C", "C", "C", "C", "C", "Si", "Si", "Si", "Si", "Si", "C", "C", "C", "C", "C", "Si", "Si", "Si", "Si", "Si", "C", "C", "C", "C", "C", "Si", "Si", "Si", "Si", "Si", "C", "C", "C", "C", "C", "Si", "Ba", "Ba", "Ge", "Ge", "Ba", "Ba", "Ge", "Ge", "Ba", "Ba", "Ge"], "cartesian_positions_angstrom": [[-0.12, 3.455, -14.724], [3.218, 2.949, -13.345], [-3.398, 3.865, -13.303], [-0.039, 3.53, -12.258], [-6.093, 5.297, -10.482], [-3.086, 5.402, -10.484], [-1.481, 2.698, -10.37], [-0.024, 5.253, -10.345], [1.464, 2.686, -10.337], [3.076, 3.55, -9.876], [-3.08, 3.556, -9.88], [-1.527, 6.2, -9.778], [1.524, 0.913, -9.769], [-0.009, 3.549, -9.601], [3.082, 3.553, -7.902], [-3.075, 3.56, -7.906], [-1.536, 6.215, -7.884], [-4.615, 6.22, -7.879], [-0.003, 3.552, -7.768], [-4.608, 4.44, -7.279], [-3.073, 7.111, -7.278], [1.554, 4.451, -7.255], [-1.557, 4.448, -7.244], [-0.005, 1.76, -7.242], [-0.001, 1.766, -5.344], [-4.609, 4.439, -5.363], [-3.074, 7.109, -5.363], [1.549, 4.448, -5.348], [-1.549, 4.445, -5.345], [1.543, 0.887, -4.73], [-3.078, 3.553, -4.72], [-1.537, 6.221, -4.73], [3.075, 3.551, -4.72], [0.0, 3.553, -4.733], [1.538, 0.888, -2.832], [-3.076, 3.552, -2.832], [-1.538, 6.215, -2.832], [3.076, 3.552, -2.832], [0.0, 3.552, -2.832], [-3.076, 5.327, -2.209], [-1.538, 2.664, -2.209], [0.0, 5.327, -2.209], [0.0, 0.0, -2.209], [1.538, 2.664, -2.209], [-3.076, 5.327, -0.315], [-1.538, 2.664, -0.315], [0.0, 5.327, -0.315], [0.0, 0.0, -0.315], [1.538, 2.664, -0.315], [1.538, 0.888, 0.315], [-3.076, 3.552, 0.315], [-1.538, 6.215, 0.315], [3.076, 3.552, 0.315], [0.0, 3.552, 0.315], [1.538, 0.888, 2.203], [-3.076, 3.552, 2.203], [-1.538, 6.215, 2.203], [3.076, 3.552, 2.203], [0.0, 3.552, 2.203], [0.0, 1.776, 2.826], [-4.614, 4.44, 2.826], [-3.076, 7.103, 2.826], [1.538, 4.44, 2.826], [-1.538, 4.44, 2.826], [-0.002, 1.774, 4.728], [-4.615, 4.444, 4.722], [-3.078, 7.102, 4.728], [1.542, 4.436, 4.722], [-1.534, 4.441, 4.718], [1.532, 0.889, 5.366], [-3.073, 3.553, 5.34], [-1.534, 6.213, 5.353], [3.074, 3.545, 5.364], [0.002, 3.555, 5.354], [-3.058, 3.56, 7.215], [-1.532, 6.216, 7.24], [0.006, 3.552, 7.242], [3.064, 3.529, 7.26], [1.517, 0.887, 7.262], [-1.534, 2.658, 7.837], [-3.075, 5.33, 7.842], [0.033, 5.344, 7.862], [-1.548, 7.96, 7.891], [1.509, 2.666, 7.897], [-1.516, 2.579, 9.712], [-3.138, 5.381, 9.72], [0.086, 5.379, 9.744], [4.578, 2.661, 9.824], [1.52, 2.629, 9.837], [3.054, 3.528, 10.381], [1.508, 0.87, 10.379], [-0.084, 3.622, 10.424], [-2.974, 3.606, 10.436], [-1.519, 6.109, 10.437], [-1.525, 4.443, 11.483], [1.743, 4.091, 12.738], [-5.016, 4.965, 12.79], [-1.598, 4.478, 14.001], [-0.286, 2.208, 14.889], [3.005, 1.821, 16.093], [1.007, 5.271, 16.223], [-0.306, 2.232, 17.524], [-5.153, 5.294, 18.217], [-1.852, 4.892, 19.512], [2.308, 3.019, 19.696], [-5.153, 5.295, 20.862]]}, "structure_relaxed_in_r2scan": {"lattice_angstrom": [[4.614, 2.664, 0.0], [-6.152, 5.327, 0.0], [0.936, 2.28, 36.335]], "species": ["Ge", "Ba", "Ba", "Si", "Si", "Si", "Si", "Si", "Si", "C", "C", "C", "C", "C", "Si", "Si", "Si", "Si", "Si", "C", "C", "C", "C", "C", "Si", "Si", "Si", "Si", "Si", "C", "C", "C", "C", "C", "Si", "Si", "Si", "Si", "Si", "C", "C", "C", "C", "C", "Si", "Si", "Si", "Si", "Si", "C", "C", "C", "C", "C", "Si", "Si", "Si", "Si", "Si", "C", "C", "C", "C", "C", "Si", "Si", "Si", "Si", "Si", "C", "C", "C", "C", "C", "Si", "Si", "Si", "Si", "Si", "C", "C", "C", "C", "C", "Si", "Si", "Si", "Si", "Si", "C", "C", "C", "C", "C", "Si", "Ba", "Ba", "Ge", "Ge", "Ba", "Ba", "Ge", "Ge", "Ba", "Ba", "Ge"], "cartesian_positions_angstrom": [[-0.153, 3.396, -14.721], [3.138, 2.742, -13.286], [-3.368, 3.751, -13.225], [-0.058, 3.488, -12.231], [-6.067, 5.304, -10.52], [-3.079, 5.445, -10.549], [-1.485, 2.696, -10.354], [-0.026, 5.249, -10.326], [1.46, 2.694, -10.314], [3.081, 3.552, -9.862], [-3.081, 3.57, -9.885], [-1.515, 6.208, -9.773], [1.533, 0.928, -9.76], [-0.012, 3.55, -9.58], [3.082, 3.553, -7.902], [-3.077, 3.565, -7.915], [-1.534, 6.218, -7.893], [-4.615, 6.227, -7.885], [-0.004, 3.553, -7.758], [-4.608, 4.445, -7.272], [-3.072, 7.113, -7.268], [1.554, 4.456, -7.248], [-1.557, 4.45, -7.235], [-0.005, 1.763, -7.228], [-0.002, 1.766, -5.342], [-4.609, 4.442, -5.364], [-3.074, 7.11, -5.362], [1.549, 4.45, -5.348], [-1.551, 4.447, -5.345], [1.543, 0.888, -4.726], [-3.079, 3.555, -4.717], [-1.537, 6.223, -4.727], [3.074, 3.551, -4.716], [0.0, 3.555, -4.73], [1.538, 0.888, -2.832], [-3.076, 3.552, -2.832], [-1.538, 6.215, -2.832], [3.076, 3.552, -2.832], [0.0, 3.552, -2.832], [-3.076, 5.327, -2.209], [-1.538, 2.664, -2.209], [0.0, 5.327, -2.209], [0.0, 0.0, -2.209], [1.538, 2.664, -2.209], [-3.076, 5.327, -0.315], [-1.538, 2.664, -0.315], [0.0, 5.327, -0.315], [0.0, 0.0, -0.315], [1.538, 2.664, -0.315], [1.538, 0.888, 0.315], [-3.076, 3.552, 0.315], [-1.538, 6.215, 0.315], [3.076, 3.552, 0.315], [0.0, 3.552, 0.315], [1.538, 0.888, 2.203], [-3.076, 3.552, 2.203], [-1.538, 6.215, 2.203], [3.076, 3.552, 2.203], [0.0, 3.552, 2.203], [0.0, 1.776, 2.826], [-4.614, 4.44, 2.826], [-3.076, 7.103, 2.826], [1.538, 4.44, 2.826], [-1.538, 4.44, 2.826], [-0.002, 1.773, 4.727], [-4.613, 4.442, 4.72], [-3.078, 7.099, 4.726], [1.541, 4.436, 4.72], [-1.533, 4.439, 4.716], [1.532, 0.888, 5.362], [-3.072, 3.552, 5.338], [-1.532, 6.212, 5.35], [3.074, 3.543, 5.361], [0.002, 3.554, 5.352], [-3.058, 3.557, 7.216], [-1.53, 6.216, 7.237], [0.01, 3.55, 7.242], [3.065, 3.529, 7.259], [1.52, 0.885, 7.262], [-1.532, 2.659, 7.833], [-3.069, 5.327, 7.836], [0.032, 5.343, 7.86], [-1.546, 7.959, 7.889], [1.511, 2.664, 7.899], [-1.514, 2.583, 9.705], [-3.131, 5.371, 9.711], [0.07, 5.365, 9.738], [4.581, 2.665, 9.816], [1.532, 2.625, 9.841], [3.064, 3.532, 10.391], [1.521, 0.864, 10.379], [-0.088, 3.617, 10.43], [-2.98, 3.598, 10.424], [-1.522, 6.102, 10.442], [-1.538, 4.438, 11.498], [1.718, 4.155, 12.702], [-5.092, 5.004, 12.766], [-1.587, 4.505, 14.006], [-0.334, 2.263, 14.909], [2.984, 1.851, 16.073], [1.0, 5.292, 16.224], [-0.293, 2.234, 17.532], [-5.175, 5.294, 18.208], [-1.836, 4.878, 19.486], [2.302, 3.004, 19.708], [-5.113, 5.25, 20.839]]}}], "notes_on_the_results": {"notes": ["the search could add or remove atoms at the chemical potentials given, as if from a reservoir, and the interface energy includes what that gained; had the two crystals been their only source, with pure elements left over, the same cells would give 1.94 J/m², or less if those elements reacted in turn"]}, "run_times": ["structure search with the learned potential PET-MAD, 4 runs (106 to 166 atoms): 521 to 737 s each on 16 vCPUs (AMD EPYC).", "r²SCAN relaxation in our DFT code (106 atoms): 81 s on 16 vCPUs (AMD EPYC).", "r²SCAN single point in our DFT code (106 atoms): 134 s on 16 vCPUs (AMD EPYC)."]}